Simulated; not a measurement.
{"formula": "Ba3YTe4", "space_group": "Cmmm", "property": "Bader charges", "method": {"name": "r²SCAN+rVV10, with Bader's analysis of the density", "program": "our DFT code", "known_error": "In our tests on over 100 crystals, our DFT code's and VASP's mean charges of an element differed by 0.01 e in the median, and by about 0.3 e at most, in perchlorates, where our DFT code's match a calculation with all the electrons."}, "notes": ["A Bader charge is not an oxidation state: in a salt it's usually smaller, and in an alloy it also counts how the atoms share the space.", "Our own script averages the atoms' charges, and gives any maximum of the density on a bond between two like atoms of a non-metal or metalloid to those atoms.", "Electrons between the atoms, as in an electride, count as an atom's unless the density has a maximum there.", "The values leave out spin–orbit coupling."], "structure": {"cell": {"a": 9.643, "b": 13.522, "c": 4.742}, "sites": [["Ba", "2a", 0, 0, 0], ["Ba", "4f", 0.25, 0.25, 0.5], ["Y", "2b", 0.5, 0, 0], ["Te", "4h", 0.276, 0, 0.5], ["Te", "4i", 0, 0.2654, 0]], "relaxed_in": "r²SCAN+rVV10", "starting_structure": "a calculated one from the Alexandria database"}, "values": {"mean_charges_e": {"Ba": 1.33, "Y": 1.81, "Te": -1.45}, "mean_basin_volumes_Å3": {"Ba": 29.2, "Y": 18.5, "Te": 50.7}}, "ground_state": {"method": "r²SCAN+rVV10", "program": "our DFT code", "energy_above_hull_meV_per_atom": 52, "magnetic_order": "none"}, "run_times": {"this_property": ["Our DFT code, r²SCAN+rVV10 single point with Bader charges (8 atoms, 300 k-points): 12 s on 16 vCPUs (AMD EPYC)."]}}